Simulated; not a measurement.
{"formula": "Fe2CoP", "space_group": "I-4", "property": "electric field gradients and quadrupole couplings", "method": {"name": "r²SCAN", "program": "dft", "known_error": "In our tests on 74 crystals, none a known magnet or with a U, 83 quadrupole couplings lay typically 10% from the measured ones, but small ones can be far off, and in four salts with nearly degenerate d orbitals Fe's Mössbauer splittings were mostly 1.6 to 3 times too large."}, "notes": ["The gradients are for atoms at rest. Vzz is the tensor's principal value of largest size. A coupling is the size of eQVzz/h, for the isotope's tabulated quadrupole moment Q (Stone, IAEA, INDC(NDS)-0833, 2021). A site's number counts its element's sites in the structure's order.", "The gradients are those of the magnetic state, whose order, uneven filling of the orbitals or slight distortion can give a site a gradient or an asymmetry that the structure's symmetry forbids. Where it makes a site's atoms differ, the largest is given. An NQR line leaves out the hyperfine field of that order, which would split it.", "The remaining notes are on the crystal's structure and ground state.", "r²SCAN puts the magnetic metals Cr, Fe and Co too low in energy beside many of their compounds, so one that has been made can seem unstable, most of all where that element is among its competing phases.", "r²SCAN can give a metal moments that are too large, or that the real one lacks, and can choose the wrong order."], "caution": "Some of these results are doubtful; see the notes after them.", "structure": {"cell": {"a": 8.991, "c": 4.425}, "sites": [["Fe", "8g", 0.0409, 0.1342, 0.2386], ["Fe", "8g", 0.0761, 0.6111, 0.0278], ["Co", "8g", 0.1636, 0.7211, 0.4953], ["P", "8g", 0.0551, 0.2114, 0.738]], "relaxed_in": "r²SCAN", "starting_structure": "a calculated one from the Alexandria database"}, "values": {"sites": {"Fe1": {"Vzz_1e21_V_per_m2": 2.22, "asymmetry": 0.42}, "Fe2": {"Vzz_1e21_V_per_m2": -2.3, "asymmetry": 0.54}, "Co": {"Vzz_1e21_V_per_m2": 3.33, "asymmetry": 0.26, "Vzz_axis": "at 90° to its shortest bond (to P)", "isotope": "59Co", "quadrupole_coupling_size_MHz": 33.8, "highest_NQR_line_MHz": 7.2}, "P": {"Vzz_1e21_V_per_m2": -1.4, "asymmetry": 0.83}}}, "ground_state": {"method": "r²SCAN", "program": "dft", "energy_above_hull_meV_per_atom": 70, "magnetic_order": "ferromagnetic"}, "notes_on_the_results": {"notes": ["By Löwdin's projections, Co's d orbitals hold 7.92 electrons, and dxy + dx²−y² − (dxz + dyz)/2 − dz² is +0.03, with z along the axis of Vzz. These counts move charge from anions to cations, so they compare only between sites with like neighbours, and to about 0.03 electron. A positive imbalance makes Vzz more positive, but uneven p orbitals, which aren't counted, often outweigh it.", "At Fe1, Fe2 and P, a coarser mesh of k-points may change the gradient by up to a quarter, or by 0.04 × 10²¹ V/m² where it is small.", "Where the asymmetry is near 1, Vzz's sign and axis say little."]}, "run_times": {"this_property": ["r²SCAN single point with electric field gradients, 2 runs (16 atoms, spin-polarised): 83 s (1,029 k-points) and 1.9 min (648 k-points) on 16 vCPUs.", "r²SCAN single point (16 atoms, 648 k-points, spin-polarised): 2.6 min on 16 vCPUs (Intel Xeon).", "Together these used 94 vCPU-minutes."]}}